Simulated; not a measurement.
{"formula": "BaSn2O3", "space_group": "C2/c", "property": "point defect", "of": {"defect": "O vacancy", "site": ["O", "4e", 0, 0.6283, 0.25]}, "method": {"name": "DD-RSH-CAM supercell at one k-point, with the atoms held where r²SCAN left them after a search in PBEsol, and corrected for its size", "program": "VASP 6.6.1, with our DFT code for the band gap and the permittivities, and pydefect 0.10.1 for the correction", "known_error": "Seven anion vacancies' levels were 0.2 eV from measured ones on average."}, "notes": ["Charges from +2 to 0 were calculated, in a supercell of 48 atoms whose images lie 10.2 Å apart. There, at one mean-value k-point, away from Γ, VASP relaxed nine defect structures with PBEsol, and then, with r²SCAN, the best at each charge that the defect held. A relaxation stops, often at its first step in the second functional, once it is predicted to gain under 4 meV more in the first or 8 meV in the second, and that gain is counted. One that runs out of steps may have up to 50 meV left. The size correction (after Kumagai and Oba) uses a static permittivity of 11 to 32 by axis. Of three sites it is on the one that is lowest at a charge of +2, by 0.42 and 0.44 eV in PBEsol. Its other charges were started only there, and on another site its levels may differ.", "VASP then ran DD-RSH-CAM on three of the defect's structures and on the perfect cell, with the atoms held. Those are the states that were stable in r²SCAN or might become so, and the hybrid hasn't tested any other charge. The valence-band top is the perfect cell's highest level, moved by r²SCAN's step from its k-point to the true top, and the gap of 2.1 eV is DD-RSH-CAM's by our DFT code. These values leave out spin–orbit coupling, which hardly changes the ground state's gap. DD-RSH-CAM's share of exact exchange falls from 100% at short range to 18% at long range, which is the inverse of the crystal's electronic permittivity, and is half way between at 0.4 Å.", "In our tests on nine oxides of Zn, Cd or main-group metals, DD-RSH-CAM's gap was always wider than the measured one, by 0.7 eV on average. So this gap may be too wide, and levels may lie nearer one edge or both than is given.", "The remaining notes are on the crystal's structure and ground state.", "The gap in r²SCAN is typically 20 to 30% too narrow, by our tests."], "caution": "Some of these results are doubtful; see the notes after them.", "structure": {"cell": {"a": 5.69, "b": 10.822, "c": 8.15, "beta": 90.79}, "sites": [["Ba", "4e", 0, 0.0126, 0.25], ["Sn", "8f", 0.0063, 0.3238, 0.5065], ["O", "4e", 0, 0.6283, 0.25], ["O", "8f", 0.1341, 0.1419, 0.5191]], "relaxed_in": "r²SCAN", "starting_structure": "a calculated one from the Open Quantum Materials Database"}, "values": {"host_band_gap_eV": 2.11, "stable_charges": [2, 1, 0], "further_charges_may_be_stable": true, "transition_levels": [{"charges": "+2/+1", "above_valence_band_eV": 0.6, "below_conduction_band_eV": 1.51}, {"charges": "+1/0", "above_valence_band_eV": 0.84, "below_conduction_band_eV": 1.28}]}, "ground_state": {"method": "r²SCAN", "program": "our DFT code", "energy_above_hull_meV_per_atom": 83, "magnetic_order": "none"}, "notes_on_the_results": {"notes": ["As the Fermi level rises through the gap, the defect's charge goes from +2 to +1, then 0. (+2/+1) lies 0.60 eV above the valence-band top and 1.51 eV below the conduction-band bottom. (+1/0) lies 0.84 eV above the valence-band top and 1.28 eV below the conduction-band bottom. No negative state was found to be stable in the gap.", "Counting from the valence-band top, the study from r²SCAN's energies, in HSE06's gap of 1.7 eV, has (+2/+1) at 0.18 eV; (+1/0) at 0.57 eV. That puts (+2/+1) 1.54 eV and (+1/0) 1.16 eV below HSE06's conduction-band bottom.", "At a charge of +2, its 2 nearest Sn (at first 2.05 Å away) move about 0.65 Å outwards. At a charge of +1, with one unpaired electron and 64% of the atoms' spin on two Sn, its 2 nearest Sn (at first 2.05 Å away) move about 0.3 Å inwards. At a charge of 0, its 2 nearest Sn (at first 2.05 Å away) move about 0.3 Å inwards.", "No run was made at a negative charge, since the search stops where PBEsol shows no level of the defect's own for more electrons, so such a state isn't ruled out.", "The remaining notes are on the crystal's structure and ground state.", "The crystal's relaxation began in space group P-1 with 12 atoms in the primitive cell, and ended within 0.03 Å of the higher symmetry of space group C2/c."]}, "run_times": {"this_property": ["Our DFT code, r²SCAN DFPT permittivity and Born charges with their ground state (12 atoms, 75 k-points, further k-points of its own for the field's response): 46 s on 16 vCPUs (AMD EPYC).", "Our DFT code, RPA@r²SCAN dielectric matrix at one q-point with its ground state (12 atoms, 4 k-points, 1,047 empty bands, 150 eV screening cutoff): 29 s on 16 vCPUs (AMD EPYC).", "Our DFT code, DD-RSH-CAM single point (12 atoms, 75 k-points): 4.9 min on 16 vCPUs (AMD EPYC).", "Our DFT code, DD-RSH-CAM's screened stand-in single point with band energies (12 atoms, 75 k-points, bands at 6 k-points): 7.5 min on 16 vCPUs (AMD EPYC).", "Our DFT code, r²SCAN single point (12 atoms, 48 k-points): 12 s on 4 vCPUs (AMD EPYC).", "Our DFT code, r²SCAN single point (12 atoms, 168 k-points): 12 s on 16 vCPUs (AMD EPYC).", "Our DFT code, HSE06 single point with band energies (12 atoms, 75 k-points, bands at 6 k-points): 6.8 min on 16 vCPUs (AMD EPYC).", "Our DFT code, r²SCAN single point with band energies (12 atoms, 80 k-points, bands at 4 k-points): 19 s on 4 vCPUs (AMD EPYC).", "Our DFT code, r²SCAN DFPT Γ-point phonons, permittivity and Born charges with their ground state (12 atoms, 75 k-points, further k-points of its own for the field's response): 69 s on 16 vCPUs (AMD EPYC).", "Our DFT code, r²SCAN DFPT Γ-point phonons with their ground state (12 atoms, 252 k-points): 1.8 min on 16 vCPUs (AMD EPYC).", "pydefect, finite-size charge corrections, 10 runs: 2 to 3 s each on 4 vCPUs (AMD EPYC), summing to 23 s.", "Its runs, timed or not, include those on the perfect crystal, and the semilocal search for the defect's structures."]}}